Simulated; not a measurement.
{"formula": "Ti5Pt6Zn", "space_group": "Immm", "property": "plasma frequency and Fermi velocity", "method": {"name": "r²SCAN", "program": "The DFT code and BoltzTraP2 26.3.1", "known_error": "In our tests on 28 metals, its plasma frequencies missed the measured ones by 13% in the median and were mostly too high, most of all in the magnets Fe and FeSn, at 1.7 and 2.6 times the measured."}, "notes": ["BoltzTraP2 interpolated the bands from 4896 irreducible k-points. The sums over the Fermi surface are at 300 K, without spin–orbit coupling. The plasma frequency is Drude's, unscreened. All electrons are taken to have one mean free path λ, which isn't calculated. Correlations that make electrons heavier are left out.", "These are the figures of the magnetic order that is given, and can change much with that order.", "The remaining notes are on the crystal's structure and ground state.", "r²SCAN can give a metal moments that are too large, or that the real one lacks, and can choose the wrong order."], "caution": "The crystal's structure or ground state is in some doubt; see the notes after the results.", "values": {"plasma_frequency_eV": 2.88, "rms_fermi_velocity_1e5_m_per_s": 2.73, "resistivity_times_mean_free_path_1e-16_ohm_m2": 18.7, "lowest_plasma_frequency_eV": 2.55, "highest_plasma_frequency_eV": 3.26, "resistivity_times_mean_free_path_along_best_axis_1e-16_ohm_m2": 13.0, "resistivity_times_mean_free_path_along_worst_axis_1e-16_ohm_m2": 26.4}, "structure": {"cell": {"a": 3.986, "b": 7.62, "c": 11.992}, "sites": [["Ti", "2a", 0, 0, 0], ["Ti", "4i", 0, 0, 0.3305], ["Ti", "4j", 0.5, 0, 0.1635], ["Pt", "4h", 0, 0.2447, 0.5], ["Pt", "8l", 0, 0.2512, 0.1675], ["Zn", "2d", 0.5, 0, 0.5]], "relaxed_in": "r²SCAN", "starting_structure": "a calculated one from the Alexandria database"}, "ground_state": {"method": "r²SCAN", "program": "dft", "energy_above_hull_meV_per_atom": 37, "magnetic_order": "antiferromagnetic", "kind_of_order_is_decided_in_this_method": false}, "notes_on_the_results": {"notes": ["The plasma frequency is 3.26 eV along a, 2.80 along b and 2.55 along c, with a root mean square of 2.88. On their own k-mesh, these sums have 0.65 states per eV and atom at the Fermi level.", "The resistivity times λ is 13.0 × 10⁻¹⁶ Ω m² along a, 21.8 along b and 26.4 along c, with a harmonic mean of 18.7.", "The remaining notes are on the crystal's structure and ground state.", "The magnetic order is undecided, since the lowest states are too close to rank with confidence."]}, "run_times": {"this_property": ["r²SCAN single point with band energies, 38 runs (24 atoms, 270 k-points, spin-polarised): from 47 s (bands at 48 k-points) to 2.9 min (bands at 306 k-points) on 16 vCPUs (AMD EPYC), summing to 75 min.", "BoltzTraP2, band interpolation and Boltzmann transport, 5 runs (24 atoms, 28 bands): from 5 s (48 irreducible k-points) to 28 s (1,782 irreducible k-points) on 4 vCPUs, summing to 55 s.", "BoltzTraP2, band interpolation and Boltzmann transport (24 atoms, 28 bands, 4,896 irreducible k-points): 87 s on 32 vCPUs (AMD EPYC).", "Together these used 21 vCPU-hours."]}}